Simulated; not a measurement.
{"formula": "Ba2InGa2", "space_group": "C2/c", "property": "optical response and colour of a metal", "method": {"name": "r²SCAN", "program": "dft", "known_error": "In our tests on 21 metals, its reflectance near 633 nm missed the measured one by 4 percentage points in the median, but by 19 to 28 in copper, TiN and AuAl₂, and in an earlier test by 38 in VN."}, "notes": ["The spectrum is that of independent particles, without local fields or spin–orbit coupling. The free electrons' damping isn't calculated, but taken as 0.1 eV. The transitions between bands are smeared by 0.1 eV, and their lifetimes, which would smooth peaks and dips, are left out.", "A reflectance is a flat surface's at normal incidence, and the colour is that of its mirror reflection in daylight. They and ε are means over polarisations. The film is free-standing and has that mean ε, and the sunlight is AM1.5G. The sphere is far smaller than the wavelength, and a value for a range is a mean over photon energy.", "The lowest plasmon is taken as the first energy at which ε₁ rises through zero with an ε₂ under 2, or under 5 if that zero is sharp. The strongest peak of energy loss can lie far higher. Over 8 eV ε₁ often grazes zero, so the plasmon can be many eV wide, and another zero could have counted. Its energy hasn't been tested against measurement."], "structure": {"cell": {"a": 11.162, "b": 6.576, "c": 9.199, "beta": 107.92}, "sites": [["Ba", "8f", 0.1415, 0.1497, 0.1377], ["In", "4e", 0, 0.6171, 0.25], ["Ga", "8f", 0.1545, 0.3551, 0.4945]], "relaxed_in": "r²SCAN", "starting_structure": "a calculated one from the Alexandria database"}, "values": {"unscreened_plasma_energy_of_free_electrons_eV": 2.51, "least_unscreened_plasma_energy_over_polarisations_eV": 1.74, "polarisation_of_plasmon_and_onset": "in the direction in which the crystal conducts best", "lowest_plasmon_eV": 10.14, "interband_onset_eV": null, "reflectance_percent": {"450 nm": 49, "550 nm": 53, "633 nm": 54, "650 nm": 54}, "permittivity_at_633_nm": {"ε1": -2.2, "ε2": 17}, "interband_ε2": {"0.5 eV": 39, "0.75 eV": 35, "1 eV": 33, "1.25 eV": 26, "1.5 eV": 19, "2 eV": 17, "3 eV": 11, "5 eV": 4.6}, "plasmonic_quality_−ε1/ε2_at_633_nm": 0.12, "colour_CIELAB": {"L*": 78, "a*": 1, "b*": 4, "C*": 4}, "sunlight_absorbed_by_an_opaque_piece_percent": 45, "daylight_through_a_10_nm_film_percent": 30, "width_of_hyperbolic_range_eV": 0.0, "absorption_of_a_small_sphere_in_water_um2_per_um3": {"400 to 700 nm": 20, "700 to 1350 nm": 5.9}, "mean_interband_ε2_from_800_to_2500_nm": 30}, "ground_state": {"method": "r²SCAN", "program": "dft", "energy_above_hull_meV_per_atom": 98, "magnetic_order": "none"}, "notes_on_the_results": {"notes": ["The free electrons' plasma energy is 2.51 eV (3.5 at 36° from a, 1.9 at 54° from c and 1.7 along b). The plasmon is given for light polarised in the direction in which the crystal conducts best. With the transitions between bands, the lowest plasmon lies at 10.14 eV, where that polarisation's ε₁ rises through zero and ε₂, with the free electrons' part, is 0.51.", "For light polarised in the direction in which the crystal conducts best, the ε₂ of the transitions between bands is already over 1 at 0.3 eV, the lowest energy that is looked at, so no onset is given. A clear window, in which it stays under 1 just above the plasmon, is looked for only where the plasmon lies under 5 eV.", "At 633 nm, by axis, ε is −11 + 18i at 10° from a, 2.0 + 16i at 28° from c and 2.3 + 18i along b. Depending on the polarisation, the reflectance runs from 50 to 62%, a contrast of 12 points.", "The absorption of a small sphere of it in water has no strong, clear peak between 0.5 and 5 eV, but rises to 116 μm² per μm³ by 5 eV. The sphere's plasmon needs ε₁ near −3.5 and a small ε₂.", "From 0.3 eV, the lowest energy that is looked at, to 2.86 eV, ε₁ is negative for one polarisation and positive for another. But to count as hyperbolic it has to be larger in size than ε₂ in both, and no such range is 0.05 eV wide. Within that stretch it comes nearest at 0.49 eV, where ε is −49 + 67i at 26° from c and 24 + 33i at 44° from a."]}, "run_times": {"this_property": ["r²SCAN single point with independent-particle optics (10 atoms, 192 k-points, 166 bands, k·p interpolation between the k-points): 47 s on 16 vCPUs (AMD EPYC)."]}}